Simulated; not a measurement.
{"series": "Core levels after a step on several surfaces: Sb(NMe₂)₃ binds at X–H and loses NMe₂ as HNMe₂", "what_changes": "the surface", "about": "These values are gathered from the members' own records, and the series may have further members that aren't given here. A pair of members is compared in the methods that have both. The methods disagree on it if two put it in opposite orders, each by more than any stated margin, and it's otherwise too close to tell if one is within that margin. Signs are counted likewise. A percentage is null where the mean size is within the margin. Agreement between methods doesn't show that they're right.", "quantities": [{"quantity": "Sb 3d5/2 binding energy from the clean face's vacuum level, in eV", "methods_and_checks": ["Plane-wave PAW DFT in VASP 6.6.1, as the difference of total energies with and without a core hole, corrected on a surface for the hole's periodic images. Each functional takes the same structure, which r²SCAN+rVV10 in our DFT code relaxed, mostly from a learned potential's proposal. Each element's binding energies are tied to one measured line, so the functionals' agreement on their size shows little, and it's their changes between members that test them. The runs have a frozen core, and on our test molecules r²SCAN's 2p shifts of Al, Si, P and S were on average 6 to 7% larger than all-electron PySCF's, by up to 0.6 eV, and some metals' were off by as large a share or more. A small shift whose initial- and final-state parts nearly cancel can be off by a larger one. A member with unlike atoms of an element gives the sort that its note names. Unless the quantity names an element, that atom can be of another element from one member to the next, as the one that binds comes first. Outside metals each face has its own zero, its vacuum level, so a change of binding energy between faces includes that of their potentials, and spectra wouldn't show it as it stands. Members can differ in their site and coverage, and their own records have the known errors."], "members": [{"member": "Si(100)-(2×1), with one H on each dimer atom", "note": "3d5/2 of Sb in C4H12N2Sb, bonded to 2 N, and to Si of the surface; its own record has a doubt; its sort is unchecked against measurements. Its energy was slow to settle, probably as electrons drifted into a level that the hole pulls down, so every functional's value may include some or all of that transfer.", "r²SCAN": 533.3, "HSE06": 533.35, "PBEsol": 533.3}, {"member": "hydroxylated monoclinic HfO₂(-111), with 2.3 terminal OH and 2.3 bridging OH per nm²", "note": "3d5/2 of Sb in C4H12N2Sb, bonded to 2 N, and to O of the surface; its own record has a doubt; its sort is unchecked against measurements. Its energy was slow to settle, probably as electrons drifted into a level that the hole pulls down, so every functional's value may include some or all of that transfer.", "HSE06": 535.4, "PBEsol": 535.19}, {"member": "hydroxylated α-Al₂O₃(0001), with 15.3 bridging OH per nm²", "note": "3d5/2 of Sb in C4H12N2Sb, bonded to 2 N, and to O of the surface; its own record has a doubt; its sort is unchecked against measurements. Its energy was slow to settle, probably as electrons drifted into a level that the hole pulls down, so every functional's value may include some or all of that transfer.", "HSE06": 534.16, "PBEsol": 533.99}, {"member": "α-cristobalite SiO₂(101) with 4.9 single silanols per nm²", "note": "3d5/2 of Sb in C4H12N2Sb, bonded to 2 N, and to O of the surface; its own record has a doubt; its sort is unchecked against measurements. Its energy was slow to settle, probably as electrons drifted into a level that the hole pulls down, so every functional's value may include some or all of that transfer.", "HSE06": 535.79, "PBEsol": 535.6}, {"member": "β-Si₃N₄(0001) with 6.0 NH₂ and 6.0 NH per nm²", "note": "3d5/2 of Sb in C4H12N2Sb, bonded to 2 N, and to N of the surface; its own record has a doubt; its sort is unchecked against measurements. Its energy was slow to settle, probably as electrons drifted into a level that the hole pulls down, so every functional's value may include some or all of that transfer.", "HSE06": 533.62, "PBEsol": 533.5}]}, {"quantity": "N 1s binding energy from the clean face's vacuum level, in eV", "methods_and_checks": ["Plane-wave PAW DFT in VASP 6.6.1, as the difference of total energies with and without a core hole, corrected on a surface for the hole's periodic images. Each functional takes the same structure, which r²SCAN+rVV10 in our DFT code relaxed, mostly from a learned potential's proposal. Each element's binding energies are tied to one measured line, so the functionals' agreement on their size shows little, and it's their changes between members that test them. The runs have a frozen core, and on our test molecules r²SCAN's 2p shifts of Al, Si, P and S were on average 6 to 7% larger than all-electron PySCF's, by up to 0.6 eV, and some metals' were off by as large a share or more. A small shift whose initial- and final-state parts nearly cancel can be off by a larger one. A member with unlike atoms of an element gives the sort that its note names. Unless the quantity names an element, that atom can be of another element from one member to the next, as the one that binds comes first. Outside metals each face has its own zero, its vacuum level, so a change of binding energy between faces includes that of their potentials, and spectra wouldn't show it as it stands. Members can differ in their site and coverage, and their own records have the known errors."], "members": [{"member": "Si(100)-(2×1), with one H on each dimer atom", "note": "1s of N in C4H12N2Sb, bonded to 2 C and Sb; its own record has a doubt; its sort is unchecked against measurements. Its energy was slow to settle, probably as electrons drifted into a level that the hole pulls down, so every functional's value may include some or all of that transfer.", "HSE06": 402.43, "PBEsol": 402.61}, {"member": "hydroxylated monoclinic HfO₂(-111), with 2.3 terminal OH and 2.3 bridging OH per nm²", "note": "1s of N in C4H12N2Sb, bonded to 2 C and Sb, and to Hf of the surface; its own record has a doubt; its sort is unchecked against measurements. Its energy was slow to settle, probably as electrons drifted into a level that the hole pulls down, so every functional's value may include some or all of that transfer.", "HSE06": 403.91, "PBEsol": 404.0}, {"member": "hydroxylated α-Al₂O₃(0001), with 15.3 bridging OH per nm²", "note": "1s of N in C4H12N2Sb, bonded to 2 C and Sb; its own record has a doubt; its sort is unchecked against measurements. Its energy was slow to settle, probably as electrons drifted into a level that the hole pulls down, so every functional's value may include some or all of that transfer.", "HSE06": 402.59, "PBEsol": 402.74}, {"member": "α-cristobalite SiO₂(101) with 4.9 single silanols per nm²", "note": "1s of N in C4H12N2Sb, bonded to 2 C and Sb; its own record has a doubt; its sort is unchecked against measurements. Its energy was slow to settle, probably as electrons drifted into a level that the hole pulls down, so every functional's value may include some or all of that transfer.", "HSE06": 403.91, "PBEsol": 404.06}, {"member": "β-Si₃N₄(0001) with 6.0 NH₂ and 6.0 NH per nm²", "note": "1s of N in C4H12N2Sb, bonded to 2 C and Sb; its own record has a doubt; its sort is unchecked against measurements. Its energy was slow to settle, probably as electrons drifted into a level that the hole pulls down, so every functional's value may include some or all of that transfer.", "HSE06": 402.25, "PBEsol": 402.43}]}, {"quantity": "C 1s binding energy from the clean face's vacuum level, in eV", "methods_and_checks": ["Plane-wave PAW DFT in VASP 6.6.1, as the difference of total energies with and without a core hole, corrected on a surface for the hole's periodic images. Each functional takes the same structure, which r²SCAN+rVV10 in our DFT code relaxed, mostly from a learned potential's proposal. Each element's binding energies are tied to one measured line, so the functionals' agreement on their size shows little, and it's their changes between members that test them. The runs have a frozen core, and on our test molecules r²SCAN's 2p shifts of Al, Si, P and S were on average 6 to 7% larger than all-electron PySCF's, by up to 0.6 eV, and some metals' were off by as large a share or more. A small shift whose initial- and final-state parts nearly cancel can be off by a larger one. A member with unlike atoms of an element gives the sort that its note names. Unless the quantity names an element, that atom can be of another element from one member to the next, as the one that binds comes first. Outside metals each face has its own zero, its vacuum level, so a change of binding energy between faces includes that of their potentials, and spectra wouldn't show it as it stands. Members can differ in their site and coverage, and their own records have the known errors."], "members": [{"member": "Si(100)-(2×1), with one H on each dimer atom", "note": "1s of C in C4H12N2Sb, bonded to 3 H and N; its own record has a doubt; its sort is unchecked against measurements. Its energy was slow to settle, probably as electrons drifted into a level that the hole pulls down, so every functional's value may include some or all of that transfer.", "HSE06": 289.95, "PBEsol": 289.99}, {"member": "hydroxylated monoclinic HfO₂(-111), with 2.3 terminal OH and 2.3 bridging OH per nm²", "note": "1s of C in C4H12N2Sb, bonded to 3 H and N; the mean of 1 at 290.42 and 3 at 290.82 in r²SCAN; its own record has a doubt; its sort is unchecked against measurements. At least one line's energy was slow to settle, probably as electrons drifted into a level that the hole pulls down, so every functional's value may include some or all of that transfer.", "HSE06": 290.74, "PBEsol": 290.62}, {"member": "hydroxylated α-Al₂O₃(0001), with 15.3 bridging OH per nm²", "note": "1s of C in C4H12N2Sb, bonded to 3 H and N; its own record has a doubt; its sort is unchecked against measurements. Its energy was slow to settle, probably as electrons drifted into a level that the hole pulls down, so every functional's value may include some or all of that transfer.", "HSE06": 290.13}, {"member": "α-cristobalite SiO₂(101) with 4.9 single silanols per nm²", "note": "1s of C in C4H12N2Sb, bonded to 3 H and N; its own record has a doubt; its sort is unchecked against measurements. Its energy was slow to settle, probably as electrons drifted into a level that the hole pulls down, so every functional's value may include some or all of that transfer.", "HSE06": 291.06, "PBEsol": 291.11}, {"member": "β-Si₃N₄(0001) with 6.0 NH₂ and 6.0 NH per nm²", "note": "1s of C in C4H12N2Sb, bonded to 3 H and N; its own record has a doubt; its sort is unchecked against measurements. Its energy was slow to settle, probably as electrons drifted into a level that the hole pulls down, so every functional's value may include some or all of that transfer.", "HSE06": 289.72, "PBEsol": 289.75}]}, {"quantity": "shift from the substrate's own line, of a surface atom that the species has changed, in eV", "methods_and_checks": ["Plane-wave PAW DFT in VASP 6.6.1, as the difference of total energies with and without a core hole, corrected on a surface for the hole's periodic images. Each functional takes the same structure, which r²SCAN+rVV10 in our DFT code relaxed, mostly from a learned potential's proposal. Each element's binding energies are tied to one measured line, so the functionals' agreement on their size shows little, and it's their changes between members that test them. The runs have a frozen core, and on our test molecules r²SCAN's 2p shifts of Al, Si, P and S were on average 6 to 7% larger than all-electron PySCF's, by up to 0.6 eV, and some metals' were off by as large a share or more. A small shift whose initial- and final-state parts nearly cancel can be off by a larger one. A member with unlike atoms of an element gives the sort that its note names. Unless the quantity names an element, that atom can be of another element from one member to the next, as the one that binds comes first. Outside metals each face has its own zero, its vacuum level, so a change of binding energy between faces includes that of their potentials, and spectra wouldn't show it as it stands. Members can differ in their site and coverage, and their own records have the known errors."], "members": [{"member": "Si(100)-(2×1), with one H on each dimer atom", "note": "2p3/2 of surface Si bonded to 3 Si, and to Sb of the species; its own record has a doubt; its sort is unchecked against measurements. Its energy was slow to settle, probably as electrons drifted into a level that the hole pulls down, so every functional's value may include some or all of that transfer.", "HSE06": 0.08, "PBEsol": 0.08}, {"member": "hydroxylated monoclinic HfO₂(-111), with 2.3 terminal OH and 2.3 bridging OH per nm²", "note": "4f7/2 of surface Hf bonded to 6 O, and to N of the species; its own record has a doubt; its sort is unchecked against measurements. Its energy was slow to settle, probably as electrons drifted into a level that the hole pulls down, so every functional's value may include some or all of that transfer.", "HSE06": 0.02, "PBEsol": 0.03}, {"member": "hydroxylated α-Al₂O₃(0001), with 15.3 bridging OH per nm²", "note": "1s of surface O bonded to 2 Al, and to Sb of the species; its own record has a doubt; its sort is unchecked against measurements. Its energy was slow to settle, probably as electrons drifted into a level that the hole pulls down, so every functional's value may include some or all of that transfer.", "HSE06": 0.21, "PBEsol": 0.21}, {"member": "α-cristobalite SiO₂(101) with 4.9 single silanols per nm²", "note": "1s of surface O bonded to Si, and to Sb of the species; its own record has a doubt; its sort is unchecked against measurements. Its energy was slow to settle, probably as electrons drifted into a level that the hole pulls down, so every functional's value may include some or all of that transfer.", "HSE06": -1.1, "PBEsol": -0.99}, {"member": "β-Si₃N₄(0001) with 6.0 NH₂ and 6.0 NH per nm²", "note": "1s of surface N bonded to H and Si, and to Sb of the species; its own record has a doubt; its sort is unchecked against measurements. Its energy was slow to settle, probably as electrons drifted into a level that the hole pulls down, so every functional's value may include some or all of that transfer.", "HSE06": 0.62}]}]}